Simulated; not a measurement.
{"formula": "RbBa4P3O", "space_group": "I4/mcm", "property": "spin–orbit splittings at the band edges", "method": {"name": "r²SCAN with spin–orbit coupling", "program": "dft", "known_error": "In our tests on 11 semiconductors with no atom heavier than tellurium, r²SCAN's split-off energies were typically 5% under the measured ones (in Carrier and Wei, arXiv:cond-mat/0403409), while its gaps are usually too narrow, and its spin splittings have had only one test against measurement (Sakano et al., arXiv:1205.3005)."}, "notes": ["The bands, and so the gap, were made self-consistent with spin–orbit coupling, with no atom moved.", "The crystal has an inversion, which with time reversal keeps every level twofold, so no band's spins are split.", "Coordinates of k are in the reciprocal axes of the conventional cell.", "The remaining notes are on the crystal's structure and ground state.", "The gap in r²SCAN+rVV10 is typically 20 to 30% too narrow, by our tests."], "structure": {"cell": {"a": 8.273, "c": 15.592}, "sites": [["Rb", "4c", 0, 0, 0], ["Ba", "16l", 0.1683, 0.6683, 0.1495], ["P", "4a", 0, 0, 0.25], ["P", "8h", 0.4029, 0.9029, 0], ["O", "4b", 0, 0.5, 0.25]], "relaxed_in": "r²SCAN+rVV10", "starting_structure": "a guess, made by putting other elements into another crystal's structure, and relaxing or resizing it with learned potentials"}, "values": {"r²SCAN_gap_without_the_coupling_eV": 1.36, "r²SCAN_gap_with_the_coupling_eV": 1.37, "valence_top_at": "zone-boundary point k = (0.5, 0.5, 0)", "conduction_bottom_at": "near k = (0.21, 0.19, 0.97)", "valence_spin_splitting_meV": 0, "valence_spin_splitting_coefficient_α_eV_Å": 0, "conduction_spin_splitting_meV": 0, "conduction_spin_splitting_coefficient_α_eV_Å": 0}, "ground_state": {"method": "r²SCAN+rVV10", "program": "dft", "energy_above_hull_meV_per_atom": 0, "magnetic_order": "none"}, "notes_on_the_results": {"notes": ["Without the coupling, neither edge is a threefold level that lies clear of the other bands, so no split-off energy is given."]}, "run_times": {"this_property": ["r²SCAN single point, 2 runs (18 atoms): 12 s (16 k-points) and 17 s (75 k-points) on 4 vCPUs (Intel Xeon).", "r²SCAN single point with band energies, 3 runs (18 atoms, 16 k-points): from 7 s (bands at 36 k-points) to 11 s (bands at 32 k-points) on 16 vCPUs (AMD EPYC), summing to 29 s.", "r²SCAN single point with band energies (18 atoms, 16 k-points, bands at 10 k-points): 27 s on 4 vCPUs (Intel Xeon).", "r²SCAN+SOC single point with band energies (18 atoms, 16 k-points, with a search for the band edges over many further k-points): 29 s on 16 vCPUs (Intel Xeon).", "Together these used 19 vCPU-minutes."]}}